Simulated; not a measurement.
{"formula": "La4Co3MnO12", "space_group": "P-1", "property": "effective masses", "method": {"name": "r²SCAN+U without spin–orbit coupling or phonons, as the bare bands' conductivity masses, averaged over each edge's carriers at 300 K", "program": "The DFT code and BoltzTraP2 26.3.1", "known_error": "We have no test on magnets, whose masses depend strongly on the functional and the U."}, "notes": ["A carrier's mass is the harmonic mean over directions.", "The distance to the next band is the least at one k-point, among the states within 0.1 eV of the edge.", "A density-of-states mass is that of one band with both spins which would hold as many carriers.", "The moments are held in their order, which a real crystal may have lost at 300 K. Another order, even of nearly the same energy, can halve or double a heavy mass.", "The calculated cell is nearly 2 copies of a smaller one. That folds the bands, so the next band can be the same one, brought from another wavevector.", "These masses can depend strongly on the U, and with the same U two codes differed by a quarter in one of our tests. Real carriers in such a crystal may hop as small polarons, which are left out.", "The remaining notes are on the crystal's structure and ground state.", "In our tests on oxides, the gap in r²SCAN with a U missed measured ones by 0.5 eV on average, and was about as often too wide as too narrow.", "r²SCAN+U can choose the wrong magnetic order, or give one to a crystal that really has none."], "caution": "Some of these results are doubtful; see the notes after them.", "structure": {"cell": {"a": 5.512, "b": 5.493, "c": 7.739, "alpha": 89.95, "beta": 89.69, "gamma": 89.82}, "sites": [["La", "2i", 0.0053, 0.5258, 0.7526], ["La", "2i", 0.4949, 0.0248, 0.7513], ["Co", "1a", 0, 0, 0], ["Co", "1b", 0, 0, 0.5], ["Co", "1e", 0.5, 0.5, 0], ["Mn", "1h", 0.5, 0.5, 0.5], ["O", "2i", 0.0665, 0.006, 0.243], ["O", "2i", 0.2211, 0.2664, 0.9644], ["O", "2i", 0.2322, 0.2861, 0.5357], ["O", "2i", 0.2644, 0.7778, 0.9646], ["O", "2i", 0.2884, 0.7705, 0.5374], ["O", "2i", 0.4322, 0.5093, 0.2581]], "relaxed_in": "r²SCAN+U (U = 2.3 eV on Co and 1.7 eV on Mn)", "starting_structure": "a guess, made by putting other elements into another crystal's structure, and relaxing or resizing it with learned potentials"}, "values": {"electron_mass_mₑ": 1.6, "electron_masses_by_direction_mₑ": {"at 4° from c": 1.1, "along b": 1.5, "at 4° from the normal to the bc plane": 5.1}, "electron_density_of_states_mass_mₑ": 2.3, "effective_density_of_conduction_states_at_300_K_per_cm3": 8.5e+19, "distance_to_the_next_conduction_band_of_its_spin_eV": 0.1, "distance_to_the_conduction_bottom_of_the_other_spin_eV": 1.03, "hole_mass_mₑ": 0.49, "hole_masses_by_direction_mₑ": {"at 9° from the normal to the bc plane": 0.28, "at 9° from b": 0.48, "at 2° from the normal to the ab plane": 1.9}, "hole_density_of_states_mass_mₑ": 0.69, "effective_density_of_valence_states_at_300_K_per_cm3": 1.4e+19, "distance_to_the_next_valence_band_of_its_spin_eV": 0.01, "distance_to_the_valence_top_of_the_other_spin_eV": 0.33}, "ground_state": {"method": "r²SCAN+U", "program": "dft", "energy_above_hull_meV_per_atom": 3, "magnetic_order": "ferromagnetic"}, "notes_on_the_results": {"notes": ["The gap of these bands, 0.47 eV, is well under HSE06's, 1.14, but HSE06 can overstate the gaps of such compounds, so either may be the nearer.", "The real crystal may be a metal, without these band edges."]}, "run_times": {"this_property": ["r²SCAN+U single point with band energies, 5 runs (20 atoms, 192 k-points, spin-polarised): from 62 s (bands at 305 k-points) to 88 s (bands at 320 k-points) on 16 vCPUs (AMD EPYC), summing to 6.3 min.", "BoltzTraP2, band interpolation and Boltzmann transport (20 atoms, 8 bands, 643 irreducible k-points): 15 s on 4 vCPUs (AMD EPYC).", "Together these used 1.7 vCPU-hours."]}}